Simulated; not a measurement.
{"formula": "CrRh3Ir12", "space_group": "P4/mmm", "property": "electric field gradients and quadrupole couplings", "method": {"name": "r²SCAN", "program": "our DFT code", "known_error": "In our tests on 74 crystals, none a known magnet or with a U, 83 quadrupole couplings lay typically 10% from the measured ones, but small ones can be far off, and in four salts with nearly degenerate d orbitals Fe's Mössbauer splittings were mostly 1.6 to 3 times too large."}, "notes": ["The gradients are for atoms at rest. Vzz is the tensor's principal value of largest size. A coupling is the size of eQVzz/h, for the isotope's tabulated quadrupole moment Q (Stone, IAEA, INDC(NDS)-0833, 2021). A site's number counts its element's sites in the structure's order. The gradients are calculated with harder PAW data than usual, which can change the gradients at elements other than Ir by about a tenth.", "Spin–orbit coupling is left out, which can move the gradients at and beside Ir. In our tests it moved some heavy elements' by next to nothing, and Bi's in Bi₂Se₃ by over half.", "The gradients are those of the magnetic state, whose order, uneven filling of the orbitals or slight distortion can give a site a gradient or an asymmetry that the structure's symmetry forbids. Where it makes a site's atoms differ, the largest is given. An NQR line leaves out the hyperfine field of that order, which would split it.", "The remaining notes are on the crystal's structure and ground state.", "r²SCAN puts the magnetic metals Cr, Fe and Co too low in energy beside many of their compounds, so one that has been made can seem unstable, most of all where that element is among its competing phases.", "r²SCAN can give a metal moments that are too large, or that the real one lacks, and can choose the wrong order."], "caution": "Some of these results are doubtful; see the notes after them.", "structure": {"cell": {"a": 3.826, "c": 15.307}, "sites": [["Cr", "1a", 0, 0, 0], ["Rh", "1b", 0, 0, 0.5], ["Rh", "2g", 0, 0, 0.2515], ["Ir", "1c", 0.5, 0.5, 0], ["Ir", "1d", 0.5, 0.5, 0.5], ["Ir", "2h", 0.5, 0.5, 0.2484], ["Ir", "4i", 0, 0.5, 0.1228], ["Ir", "4i", 0, 0.5, 0.3745]], "relaxed_in": "r²SCAN", "starting_structure": "a calculated one from the Alexandria database"}, "values": {"sites": {"Cr": {"Vzz_1e21_V_per_m2": -0.97, "asymmetry": 0.0, "isotope": "53Cr", "quadrupole_coupling_size_MHz": 3.52, "highest_NQR_line_MHz": 1.76}, "Rh1": {"Vzz_1e21_V_per_m2": 0.28, "asymmetry": 0.0}, "Rh2": {"Vzz_1e21_V_per_m2": null}}}, "ground_state": {"method": "r²SCAN", "program": "our DFT code", "energy_above_hull_meV_per_atom": 16, "magnetic_order": "antiferromagnetic"}, "notes_on_the_results": {"notes": ["In 10²¹ V/m², Vzz comes out as +0.18 (asymmetry 0.00) at Rh2. That isn't given as a value, since it changes much with the k-points.", "At Ir3, a coarser mesh of k-points changes the gradient by 21%.", "At Ir4, a coarser mesh of k-points changes the gradient by 11%.", "At Ir5, a coarser mesh of k-points changes the gradient by 9%.", "By Löwdin's projections, Ir1's d orbitals hold 7.85 electrons, and dxy + dx²−y² − (dxz + dyz)/2 − dz² is +0.05, with z along the axis of Vzz; Ir2's d orbitals hold 7.85 electrons, and dxy + dx²−y² − (dxz + dyz)/2 − dz² is +0.02, with z along the axis of Vzz; Ir4's d orbitals hold 7.87 electrons, and dxy + dx²−y² − (dxz + dyz)/2 − dz² is +0.06, with z along the axis of Vzz. These counts move charge from anions to cations, so they compare only between sites with like neighbours, and to about 0.03 electron. A positive imbalance makes Vzz more positive, but uneven p orbitals, which aren't counted, often outweigh it.", "The gradient at Ir1, Ir2, Ir3, Ir4 and Ir5 is less sure than the known error says. In our repeats of gradients over 0.3 × 10²¹ V/m² that passed our other checks, our DFT code's and VASP's sizes differed by over a quarter at 17 of 48 sites of Ni and 12 of 44 of Ir, against 4% of all others.", "At Cr and Rh1, a coarser mesh of k-points may change the gradient by up to a quarter, or by 0.04 × 10²¹ V/m² where it is small."]}, "run_times": {"this_property": ["Our DFT code, r²SCAN single point with electric field gradients, 2 runs (32 atoms, spin-polarised, 800 eV cutoff): 4.8 min (128 k-points) and 16 min (242 k-points) on 16 vCPUs.", "Our DFT code, r²SCAN single point (32 atoms, 576 k-points, spin-polarised): 6.7 min on 16 vCPUs (Intel Xeon).", "Together these used 7.2 vCPU-hours."]}}